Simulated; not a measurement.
{"film": "amorphous In–Ga–Zn oxide (In:Ga:Zn = 2:3:1)", "defect": "one added H", "method": "Plane-wave PAW DFT in VASP 6.6.1, with the potentials In_d, Ga_d_GW, Zn, O and H, at 450 eV, in a periodic amorphous cell of about 72 metal atoms, made self-consistent at the one k-point (¼, ¼, ¼). Each run begins with a rough one in PBEsol, which in a charged cell gives a BRMIX warning, as it starts from neutral atoms. Every run is a single point at a structure that r²SCAN relaxed in our DFT code, in a cell that a learned potential had quenched. A defect's structure is a minimum from a search about one site. It needn't be the lowest there, nor its charge the stable one. The cell has one defect for about 100 O, and a uniform background cancels any charge. Its O are matched to the perfect film's by the least movement, which also names any vacant site, and a distance from the defect is from the nearest of that site and its H. r²SCAN and LAK are meta-GGAs, and HSE06 is a screened hybrid. A quadrupole coupling, as NMR sees it, is C_Q = eQV_zz/h, where V_zz is the largest principal value in size of the electric field gradient at the nucleus, with the atoms at rest and no spin. η is that tensor's asymmetry, from 0 to 1, and near 1 the sign of C_Q means little. Q is 2.85783 for ²H, −25.58 for ¹⁷O, 772 for ¹¹⁵In, 107 for ⁷¹Ga and 122 for ⁶⁷Zn, in mb (Pyykkö, Mol. Phys. 116, 1328, 2018), the last good to 8%. The cores are frozen, so their polarisation is left out. The atoms described are any H, any hydroxyl's O, the nearest metal to any H on metal and, where electrons are trapped, the nearby metal or pair of metals whose spheres gain most s electrons in r²SCAN. Beside an H, those must also match the metals that hold the electrons in our DFT code. If that leaves no O or no metal, the most changed one is added, which is that within 4 Å whose 1s level the defect moves most, up or down. In, Ga and Zn count as bonded to O within 2.65, 2.35 and 2.5 Å, and to H within 2.45, 2.2 and 2.25, and H to O within 1.3.", "film's_making": "The film is modelled by 8 cubic, periodic and stoichiometric cells of 174 atoms, with no surface and no hydrogen of their own. A learned potential cooled each from a melt, at 10 K/ps from 1,900 to 700 K, at no pressure. r²SCAN relaxed the cells to zero pressure, though a cube keeps a shear stress of about 1 GPa, and aged them: it put a vacancy (neutral, and +2) or a proton at each O, or a hydride beside each metal atom, relaxed, undid that and relaxed again, and kept any form that was over 0.04 eV lower with no O–O or metal–metal bond. A wider search can still find lower ones. A sputtered or ALD film isn't made so, and its structure may differ.", "known_errors": "Against PySCF's r²SCAN with all electrons in 11 small molecules, the gradients at In, Ga and Zn were on average 10 to 12% too small with the usual potentials, and 2 to 4% with semicore ones, which free the next s and p shells. With either they were about 4% too small at O, and 3% too large at H. In four cells of amorphous InGaZnO₄, semicore potentials raised In's by 10%, Ga's by 9% and Zn's by 4%. No value here is corrected for that. In five defects' cells with the usual potentials, a cutoff of 600 eV or four k-points moved an element's in r²SCAN by under 1% on average. No larger cell was tried, and no second code has repeated a film.", "lab_check": "Against seven measured couplings of Zn, Ga and O in crystalline oxides and hydroxides, r²SCAN's median miss was 20%, which misses our bar of 15%, LAK's 20% and HSE06's 18%. r²SCAN's were 20 to 26% too small at three Ga, 43% at the one Zn, and up to 17% too large at three O. With semicore potentials, which we tried afterwards, its median miss was 18%. We found none at In or H, or in a film.", "series": "Quadrupole couplings: added H atoms in amorphous In–Ga–Zn oxide (In:Ga:Zn = 2:3:1)", "cell": {"name": "cell 1, site 82", "atoms_with_no_defect": "In24 Ga36 Zn12 O102", "side_Å": 13.03, "film's_density_g/cm³": 5.81}, "charge": "+1", "hydrogen_is": "a hydroxyl", "atoms_within_4_Å_of_the_defect_or_described_below,_by_their_numbers_in_this_cell,_xyz_in_Å": "H 174: 0.00 0.00 0.00; O 90: -0.87 0.43 0.05; O 87: 1.74 -0.58 -1.03; In 23: -2.46 -0.95 -0.50; O 102: 0.23 -2.38 1.35; In 20: -0.37 2.73 -0.11; O 96: 2.26 0.02 1.68; In 12: 2.06 -1.87 0.64; In 10: 0.54 -1.11 -2.65; O 140: 1.33 2.42 -1.25; In 1: -1.99 1.22 1.96; Ga 28: 2.56 1.06 -1.41; O 125: -0.01 2.33 2.08; O 113: -0.12 0.90 -3.03; O 137: -1.42 -1.70 -2.25; Ga 45: 1.46 1.35 2.66; Ga 30: -1.00 -1.90 2.63; O 89: -1.16 -0.21 3.24; O 82: -2.22 -2.34 1.29; O 133: -2.36 2.76 0.44; O 97: -3.56 0.29 1.01; Zn 63: -0.96 -3.82 0.63", "nuclei": [{"nucleus": "²H of atom 174", "is": "a hydroxyl's H", "neighbours_(and_how_many_O_each_metal_has)": "nearest O at 0.974 and 2.10 Å; its O has In at 2.18 Å (6 O), In at 2.35 Å (6 O), In at 2.36 Å (6 O)", "C_Q_MHz": {"r²SCAN": 0.273, "LAK": 0.273, "HSE06": 0.274}, "η": {"r²SCAN": 0.07, "LAK": 0.07, "HSE06": 0.07}}, {"nucleus": "¹⁷O of atom 90", "is": "a hydroxyl's O", "neighbours_(and_how_many_O_each_metal_has)": "In at 2.18 Å (6 O), In at 2.35 Å (6 O), In at 2.36 Å (6 O); H at 0.974 Å", "from_the_defect_Å": 0.97, "in_the_perfect_film": "In at 2.08 Å (6 O), In at 2.16 Å (6 O), In at 2.18 Å (6 O)", "moved_from_there_Å": 0.1, "in_the_perfect_film_in_r²SCAN": {"C_Q_MHz": -4.41, "η": 0.76}, "C_Q_MHz": {"r²SCAN": -5.91, "LAK": -6.16, "HSE06": -5.93}, "η": {"r²SCAN": 0.83, "LAK": 0.73, "HSE06": 0.86}}, {"nucleus": "¹¹⁵In of atom 1", "is": "the most changed metal within 4 Å", "neighbours": "O at 2.07, 2.08, 2.11, 2.20, 2.27 and 2.35 Å; nearest metal In at 3.03 Å", "from_the_defect_Å": 3.05, "in_the_perfect_film": "O at 2.07, 2.10, 2.14, 2.18, 2.27 and 2.29 Å; nearest metal In at 2.93 Å", "moved_from_there_Å": 0.07, "in_the_perfect_film_in_r²SCAN": {"C_Q_MHz": 96, "η": 0.65}, "C_Q_MHz": {"r²SCAN": 191, "LAK": 190, "HSE06": 201}, "η": {"r²SCAN": 0.37, "LAK": 0.36, "HSE06": 0.37}}], "other_atoms_within_4_Å": {"columns": "the atom (and its neighbours), its distance from the defect in Å, C_Q in MHz in the perfect film in r²SCAN, the same here in r²SCAN, LAK and HSE06, and η here in r²SCAN", "rows": ["O 87 (In2Ga) 2.10 6.13 5.19 4.75 5.46 0.39", "In 23 (6 O) 2.69 -273 -151 -149 -158 0.85", "O 102 (InGaZn) 2.75 5.23 5.34 5.05 5.50 0.48", "In 20 (6 O) 2.75 330 -284 -283 -299 0.95", "O 96 (InGa2) 2.82 5.38 5.33 4.97 5.55 0.57", "In 12 (5 O) 2.86 260 320 315 336 0.29", "In 10 (5 O) 2.93 -127 -68 -67 -72 0.91", "O 140 (In2Ga2) 3.03 3.89 4.17 3.99 4.25 0.69", "Ga 28 (4 O) 3.11 11.5 -10.8 -10.8 -11.1 0.98", "O 125 (In3Ga) 3.12 2.68 2.50 2.36 2.60 0.79", "O 113 (In2Ga) 3.16 6.01 6.25 5.84 6.50 0.28", "O 137 (In2Ga) 3.16 5.31 5.41 5.06 5.64 0.35", "Ga 45 (4 O) 3.32 13.1 11.7 11.8 12.2 0.30", "Ga 30 (4 O) 3.40 -19.4 -16.4 -16.4 -17.1 0.76", "O 89 (InGaZn) 3.45 5.14 5.30 4.90 5.53 0.60", "O 82 (In2GaZn) 3.47 -1.27 -1.41 -1.37 -1.49 0.61", "O 133 (In3Zn) 3.65 -1.77 -2.14 -1.99 -2.29 0.01", "O 97 (In4) 3.71 -2.35 -2.37 -2.19 -2.52 0.97", "Zn 63 (4 O) 3.99 30.3 29.1 29.7 29.4 0.60"]}, "run_times": ["r²SCAN ground state, with core levels and field gradients, in VASP, 2 runs (174 to 175 atoms): 530 to 722 s each on 16 vCPUs (AMD EPYC).", "LAK ground state, with core levels and field gradients, in VASP (175 atoms): 1,426 s on 16 vCPUs (Intel Xeon).", "HSE06 ground state, with core levels and field gradients, in VASP (175 atoms): 3,932 s on 16 vCPUs (Intel Xeon)."]}